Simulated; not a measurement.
{"series": "Ga on the Si site of amorphous SiO₂ in a stack of SiO₂ on the polar faces of GaN, by its depth at interface 2, the N face, (000-1), of GaN under SiO₂", "what_changes": "its depth, and with it the local bonds and strain, and the potential of any built-in field, which in a glass is an accident of this small cell", "about": "These values are gathered from the members' own records, and the series may have further members that aren't given here. A pair of members is compared in the methods that have both. The methods disagree on it if two put it in opposite orders, each by more than any stated margin, and it's otherwise too close to tell if one is within that margin. Signs are counted likewise. A percentage is null where the mean size is within the margin. Agreement between methods doesn't show that they're right.", "quantities": [{"quantity": "the level 0/−1, in eV over the valence edge of GaN", "methods_and_checks": ["Plane-wave PAW DFT, with waves that fade out about a cutoff of 510 eV and end at 561, the one k-point (¼, ¼, ¼) and 0.01 eV of Gaussian smearing. The meta-GGA r²SCAN and the screened hybrid HSE06 each relaxed all the atoms, at a fixed lattice. Each cell is a periodic stack of 200 to 350 atoms or so, and a charge's images are corrected for in a model of layered dielectrics. Each charge has the lowest form that a search found near that site with the charge kept at the defect. Where a level lies outside the stack's gap, one of its charges is only metastable, and may lie several eV over a form that gives its carrier to the bands. A layer's band edges are calculated apart, in the same functional on a k-mesh, and lined up by the potential at its inner atoms. They are the bulk material's, and lack a thin layer's confinement, though a monolayer's are those of the lone sheet. A crystal's have r²SCAN's shift from spin–orbit coupling, which nothing else has, and a glass's lie in the tails of its bands. Against 10 measured levels of dangling bonds at Si and SiC under SiO₂, HSE06 was 0.58 eV off on average (28% of the gap). That failed our check, as it did no better between like cases than predicting no change. On Si its +1/0 levels were on average 0.31 eV too low (28%), and its 0/−1 levels 0.13 eV too high (12%). On SiC those of a C adatom over a second-layer C, which may not be the measured centre, were 2.01 eV too high (62%). On the hollow site, which was tried afterwards, its +1/0 level was 0.43 eV too low (13%), and its 0/−1 level 0.92 eV too high (28%). Against 46 measured levels of main-group defects in bulk crystals, placed in the middle of such stacks' channels, HSE06 gave a value for 43, and was 0.13 eV off on average (7% of the gap). That missed our marks, but beat predicting no change between like cases. Against 24 measured levels of transition metals placed likewise, HSE06 was 0.18 eV off on average (13% of the gap). That passed our check. Against 9 measured levels in insulators, which are less surely assigned, HSE06 gave a value for 7, and was 0.54 eV off on average (8% of the insulator's calculated gap), mostly too low. That missed our marks, but beat predicting no change between like cases. Against 36 measured valence offsets at insulators, HSE06 was 0.73 eV off on average (36% of their size), mostly too low. That missed our marks, but beat predicting no change between like cases. HSE06's isotropic hyperfine couplings were a median of 22% from 9 measured ones. That missed our marks, but beat predicting no change between like cases."], "members": [{"member": "5.7 Å into the amorphous SiO₂ from interface 2, the N face, (000-1), of GaN under SiO₂ (at Si199, which was bonded to four O)", "HSE06": 0.58, "HISS": 0.93, "TASK": 0.05, "r²SCAN": 0.19}, {"member": "2.0 Å into the amorphous SiO₂ from interface 2, the N face, (000-1), of GaN under SiO₂ (at Si179, which was bonded to three O and one N)", "note": "In HSE06's charge +1 the stack's own anions have bonded to each other (N3–O164), which takes two holes. A level that makes such a bond may be the stack's own, and the search reaches it beside only some defects.", "HSE06": 1.14, "HISS": 1.62, "TASK": 0.77, "r²SCAN": 0.62}, {"member": "1.3 Å into the amorphous SiO₂ from interface 2, the N face, (000-1), of GaN under SiO₂ (at Si206, which was bonded to three O and one N)", "note": "In HSE06 these two charges are never the lowest together. In HSE06's charge +1 the stack's own anions have bonded to each other (N6–O246), which takes two holes. A level that makes such a bond may be the stack's own, and the search reaches it beside only some defects.", "HSE06": 0.72, "HISS": 0.87, "TASK": -0.14, "r²SCAN": 0.24}], "agreement": {"margin": 0.05, "HISS against HSE06": {"on_each_member's_sign": {"agree": 3, "disagree": 0}, "on_each_pair's_order": {"agree": 2, "disagree": 1}, "mean_difference": 0.327, "mean_absolute_difference_as_percent_of_the_mean_size": 40.2, "mean_absolute_difference_in_changes_between_members_as_percent_of_their_mean_size": 58.9}, "TASK against HSE06": {"on_each_member's_sign": {"agree": 1, "disagree": 1, "too_close_to_tell": 1}, "on_each_pair's_order": {"agree": 2, "disagree": 1}, "mean_difference": -0.587, "mean_absolute_difference_as_percent_of_the_mean_size": 72.1, "mean_absolute_difference_in_changes_between_members_as_percent_of_their_mean_size": 87.5}, "r²SCAN against HSE06": {"on_each_member's_sign": {"agree": 3, "disagree": 0}, "on_each_pair's_order": {"agree": 2, "disagree": 0, "too_close_to_tell": 1}, "mean_difference": -0.463, "mean_absolute_difference_as_percent_of_the_mean_size": 57.0, "mean_absolute_difference_in_changes_between_members_as_percent_of_their_mean_size": 23.2}}}, {"quantity": "the formation energy of charge 0, in eV, with atoms exchanged with their elements", "methods_and_checks": ["Plane-wave PAW DFT, with waves that fade out about a cutoff of 510 eV and end at 561, the one k-point (¼, ¼, ¼) and 0.01 eV of Gaussian smearing. The meta-GGA r²SCAN and the screened hybrid HSE06 each relaxed all the atoms, at a fixed lattice. Each cell is a periodic stack of 200 to 350 atoms or so, and a charge's images are corrected for in a model of layered dielectrics. Each charge has the lowest form that a search found near that site with the charge kept at the defect. Where a level lies outside the stack's gap, one of its charges is only metastable, and may lie several eV over a form that gives its carrier to the bands. A layer's band edges are calculated apart, in the same functional on a k-mesh, and lined up by the potential at its inner atoms. They are the bulk material's, and lack a thin layer's confinement, though a monolayer's are those of the lone sheet. A crystal's have r²SCAN's shift from spin–orbit coupling, which nothing else has, and a glass's lie in the tails of its bands. Against 10 measured levels of dangling bonds at Si and SiC under SiO₂, HSE06 was 0.58 eV off on average (28% of the gap). That failed our check, as it did no better between like cases than predicting no change. On Si its +1/0 levels were on average 0.31 eV too low (28%), and its 0/−1 levels 0.13 eV too high (12%). On SiC those of a C adatom over a second-layer C, which may not be the measured centre, were 2.01 eV too high (62%). On the hollow site, which was tried afterwards, its +1/0 level was 0.43 eV too low (13%), and its 0/−1 level 0.92 eV too high (28%). Against 46 measured levels of main-group defects in bulk crystals, placed in the middle of such stacks' channels, HSE06 gave a value for 43, and was 0.13 eV off on average (7% of the gap). That missed our marks, but beat predicting no change between like cases. Against 24 measured levels of transition metals placed likewise, HSE06 was 0.18 eV off on average (13% of the gap). That passed our check. Against 9 measured levels in insulators, which are less surely assigned, HSE06 gave a value for 7, and was 0.54 eV off on average (8% of the insulator's calculated gap), mostly too low. That missed our marks, but beat predicting no change between like cases. Against 36 measured valence offsets at insulators, HSE06 was 0.73 eV off on average (36% of their size), mostly too low. That missed our marks, but beat predicting no change between like cases. HSE06's isotropic hyperfine couplings were a median of 22% from 9 measured ones. That missed our marks, but beat predicting no change between like cases."], "members": [{"member": "5.7 Å into the amorphous SiO₂ from interface 2, the N face, (000-1), of GaN under SiO₂ (at Si199, which was bonded to four O)", "HSE06": 5.78, "HISS": 5.98, "r²SCAN": 5.62}, {"member": "2.0 Å into the amorphous SiO₂ from interface 2, the N face, (000-1), of GaN under SiO₂ (at Si179, which was bonded to three O and one N)", "note": "In HSE06's charge +1 the stack's own anions have bonded to each other (N3–O164), which takes two holes. A level that makes such a bond may be the stack's own, and the search reaches it beside only some defects.", "HSE06": 4.15, "HISS": 4.12, "r²SCAN": 4.05}, {"member": "1.3 Å into the amorphous SiO₂ from interface 2, the N face, (000-1), of GaN under SiO₂ (at Si206, which was bonded to three O and one N)", "note": "In HSE06's charge +1 the stack's own anions have bonded to each other (N6–O246), which takes two holes. A level that makes such a bond may be the stack's own, and the search reaches it beside only some defects.", "HSE06": 4.23, "HISS": 4.49, "r²SCAN": 4.12}], "agreement": {"margin": 0.05, "all methods": {"on_each_member's_sign": {"agree": 3, "disagree": 0}, "on_each_pair's_order": {"agree": 3, "disagree": 0}}, "HISS against HSE06": {"on_each_member's_sign": {"agree": 3, "disagree": 0}, "on_each_pair's_order": {"agree": 3, "disagree": 0}, "mean_difference": 0.143, "mean_absolute_difference_as_percent_of_the_mean_size": 3.5, "mean_absolute_difference_in_changes_between_members_as_percent_of_their_mean_size": 17.8}, "r²SCAN against HSE06": {"on_each_member's_sign": {"agree": 3, "disagree": 0}, "on_each_pair's_order": {"agree": 3, "disagree": 0}, "mean_difference": -0.123, "mean_absolute_difference_as_percent_of_the_mean_size": 2.6, "mean_absolute_difference_in_changes_between_members_as_percent_of_their_mean_size": 3.7}}}, {"quantity": "the formation energy of charge −1, in eV, with atoms exchanged with their elements and the Fermi level at the valence edge of GaN", "methods_and_checks": ["Plane-wave PAW DFT, with waves that fade out about a cutoff of 510 eV and end at 561, the one k-point (¼, ¼, ¼) and 0.01 eV of Gaussian smearing. The meta-GGA r²SCAN and the screened hybrid HSE06 each relaxed all the atoms, at a fixed lattice. Each cell is a periodic stack of 200 to 350 atoms or so, and a charge's images are corrected for in a model of layered dielectrics. Each charge has the lowest form that a search found near that site with the charge kept at the defect. Where a level lies outside the stack's gap, one of its charges is only metastable, and may lie several eV over a form that gives its carrier to the bands. A layer's band edges are calculated apart, in the same functional on a k-mesh, and lined up by the potential at its inner atoms. They are the bulk material's, and lack a thin layer's confinement, though a monolayer's are those of the lone sheet. A crystal's have r²SCAN's shift from spin–orbit coupling, which nothing else has, and a glass's lie in the tails of its bands. Against 10 measured levels of dangling bonds at Si and SiC under SiO₂, HSE06 was 0.58 eV off on average (28% of the gap). That failed our check, as it did no better between like cases than predicting no change. On Si its +1/0 levels were on average 0.31 eV too low (28%), and its 0/−1 levels 0.13 eV too high (12%). On SiC those of a C adatom over a second-layer C, which may not be the measured centre, were 2.01 eV too high (62%). On the hollow site, which was tried afterwards, its +1/0 level was 0.43 eV too low (13%), and its 0/−1 level 0.92 eV too high (28%). Against 46 measured levels of main-group defects in bulk crystals, placed in the middle of such stacks' channels, HSE06 gave a value for 43, and was 0.13 eV off on average (7% of the gap). That missed our marks, but beat predicting no change between like cases. Against 24 measured levels of transition metals placed likewise, HSE06 was 0.18 eV off on average (13% of the gap). That passed our check. Against 9 measured levels in insulators, which are less surely assigned, HSE06 gave a value for 7, and was 0.54 eV off on average (8% of the insulator's calculated gap), mostly too low. That missed our marks, but beat predicting no change between like cases. Against 36 measured valence offsets at insulators, HSE06 was 0.73 eV off on average (36% of their size), mostly too low. That missed our marks, but beat predicting no change between like cases. HSE06's isotropic hyperfine couplings were a median of 22% from 9 measured ones. That missed our marks, but beat predicting no change between like cases."], "members": [{"member": "5.7 Å into the amorphous SiO₂ from interface 2, the N face, (000-1), of GaN under SiO₂ (at Si199, which was bonded to four O)", "HSE06": 6.36, "HISS": 6.91, "r²SCAN": 5.81}, {"member": "3.8 Å into the amorphous SiO₂ from interface 2, the N face, (000-1), of GaN under SiO₂ (at Si188, which was bonded to four O)", "HSE06": 5.93, "HISS": 6.42, "r²SCAN": 5.31}, {"member": "2.0 Å into the amorphous SiO₂ from interface 2, the N face, (000-1), of GaN under SiO₂ (at Si179, which was bonded to three O and one N)", "note": "In HSE06's charge +1 the stack's own anions have bonded to each other (N3–O164), which takes two holes. A level that makes such a bond may be the stack's own, and the search reaches it beside only some defects.", "HSE06": 5.29, "HISS": 5.74, "r²SCAN": 4.68}, {"member": "1.3 Å into the amorphous SiO₂ from interface 2, the N face, (000-1), of GaN under SiO₂ (at Si206, which was bonded to three O and one N)", "note": "In HSE06's charge +1 the stack's own anions have bonded to each other (N6–O246), which takes two holes. A level that makes such a bond may be the stack's own, and the search reaches it beside only some defects.", "HSE06": 4.95, "HISS": 5.36, "r²SCAN": 4.37}], "agreement": {"margin": 0.05, "all methods": {"on_each_member's_sign": {"agree": 4, "disagree": 0}, "on_each_pair's_order": {"agree": 6, "disagree": 0}}, "HISS against HSE06": {"on_each_member's_sign": {"agree": 4, "disagree": 0}, "on_each_pair's_order": {"agree": 6, "disagree": 0}, "mean_difference": 0.475, "mean_absolute_difference_as_percent_of_the_mean_size": 8.4, "mean_absolute_difference_in_changes_between_members_as_percent_of_their_mean_size": 9.4}, "r²SCAN against HSE06": {"on_each_member's_sign": {"agree": 4, "disagree": 0}, "on_each_pair's_order": {"agree": 6, "disagree": 0}, "mean_difference": -0.59, "mean_absolute_difference_as_percent_of_the_mean_size": 10.5, "mean_absolute_difference_in_changes_between_members_as_percent_of_their_mean_size": 4.9}}}, {"quantity": "the level +1/0, in eV over the valence edge of GaN", "methods_and_checks": ["Plane-wave PAW DFT, with waves that fade out about a cutoff of 510 eV and end at 561, the one k-point (¼, ¼, ¼) and 0.01 eV of Gaussian smearing. The meta-GGA r²SCAN and the screened hybrid HSE06 each relaxed all the atoms, at a fixed lattice. Each cell is a periodic stack of 200 to 350 atoms or so, and a charge's images are corrected for in a model of layered dielectrics. Each charge has the lowest form that a search found near that site with the charge kept at the defect. Where a level lies outside the stack's gap, one of its charges is only metastable, and may lie several eV over a form that gives its carrier to the bands. A layer's band edges are calculated apart, in the same functional on a k-mesh, and lined up by the potential at its inner atoms. They are the bulk material's, and lack a thin layer's confinement, though a monolayer's are those of the lone sheet. A crystal's have r²SCAN's shift from spin–orbit coupling, which nothing else has, and a glass's lie in the tails of its bands. Against 10 measured levels of dangling bonds at Si and SiC under SiO₂, HSE06 was 0.58 eV off on average (28% of the gap). That failed our check, as it did no better between like cases than predicting no change. On Si its +1/0 levels were on average 0.31 eV too low (28%), and its 0/−1 levels 0.13 eV too high (12%). On SiC those of a C adatom over a second-layer C, which may not be the measured centre, were 2.01 eV too high (62%). On the hollow site, which was tried afterwards, its +1/0 level was 0.43 eV too low (13%), and its 0/−1 level 0.92 eV too high (28%). Against 46 measured levels of main-group defects in bulk crystals, placed in the middle of such stacks' channels, HSE06 gave a value for 43, and was 0.13 eV off on average (7% of the gap). That missed our marks, but beat predicting no change between like cases. Against 24 measured levels of transition metals placed likewise, HSE06 was 0.18 eV off on average (13% of the gap). That passed our check. Against 9 measured levels in insulators, which are less surely assigned, HSE06 gave a value for 7, and was 0.54 eV off on average (8% of the insulator's calculated gap), mostly too low. That missed our marks, but beat predicting no change between like cases. Against 36 measured valence offsets at insulators, HSE06 was 0.73 eV off on average (36% of their size), mostly too low. That missed our marks, but beat predicting no change between like cases. HSE06's isotropic hyperfine couplings were a median of 22% from 9 measured ones. That missed our marks, but beat predicting no change between like cases."], "members": [{"member": "2.0 Å into the amorphous SiO₂ from interface 2, the N face, (000-1), of GaN under SiO₂ (at Si179, which was bonded to three O and one N)", "note": "In HSE06's charge +1 the stack's own anions have bonded to each other (N3–O164), which takes two holes. A level that makes such a bond may be the stack's own, and the search reaches it beside only some defects.", "HSE06": 0.44, "HISS": 0.46, "TASK": -0.43, "r²SCAN": -0.37}, {"member": "1.3 Å into the amorphous SiO₂ from interface 2, the N face, (000-1), of GaN under SiO₂ (at Si206, which was bonded to three O and one N)", "note": "In HSE06 these two charges are never the lowest together. In HSE06's charge +1 the stack's own anions have bonded to each other (N6–O246), which takes two holes. A level that makes such a bond may be the stack's own, and the search reaches it beside only some defects.", "HSE06": 1.56, "HISS": 1.99, "TASK": 1.04, "r²SCAN": 0.79}], "agreement": {"margin": 0.05, "HISS against HSE06": {"on_each_member's_sign": {"agree": 2, "disagree": 0}, "on_each_pair's_order": {"agree": 1, "disagree": 0}, "mean_difference": 0.225, "mean_absolute_difference_as_percent_of_the_mean_size": 22.5, "mean_absolute_difference_in_changes_between_members_as_percent_of_their_mean_size": 36.6}, "TASK against HSE06": {"on_each_member's_sign": {"agree": 1, "disagree": 1}, "on_each_pair's_order": {"agree": 1, "disagree": 0}, "mean_difference": -0.695, "mean_absolute_difference_as_percent_of_the_mean_size": 69.5, "mean_absolute_difference_in_changes_between_members_as_percent_of_their_mean_size": 31.2}, "r²SCAN against HSE06": {"on_each_member's_sign": {"agree": 1, "disagree": 1}, "on_each_pair's_order": {"agree": 1, "disagree": 0}, "mean_difference": -0.79, "mean_absolute_difference_as_percent_of_the_mean_size": 79.0, "mean_absolute_difference_in_changes_between_members_as_percent_of_their_mean_size": 3.6}}}, {"quantity": "the formation energy of charge +1, in eV, with atoms exchanged with their elements and the Fermi level at the valence edge of GaN", "methods_and_checks": ["Plane-wave PAW DFT, with waves that fade out about a cutoff of 510 eV and end at 561, the one k-point (¼, ¼, ¼) and 0.01 eV of Gaussian smearing. The meta-GGA r²SCAN and the screened hybrid HSE06 each relaxed all the atoms, at a fixed lattice. Each cell is a periodic stack of 200 to 350 atoms or so, and a charge's images are corrected for in a model of layered dielectrics. Each charge has the lowest form that a search found near that site with the charge kept at the defect. Where a level lies outside the stack's gap, one of its charges is only metastable, and may lie several eV over a form that gives its carrier to the bands. A layer's band edges are calculated apart, in the same functional on a k-mesh, and lined up by the potential at its inner atoms. They are the bulk material's, and lack a thin layer's confinement, though a monolayer's are those of the lone sheet. A crystal's have r²SCAN's shift from spin–orbit coupling, which nothing else has, and a glass's lie in the tails of its bands. Against 10 measured levels of dangling bonds at Si and SiC under SiO₂, HSE06 was 0.58 eV off on average (28% of the gap). That failed our check, as it did no better between like cases than predicting no change. On Si its +1/0 levels were on average 0.31 eV too low (28%), and its 0/−1 levels 0.13 eV too high (12%). On SiC those of a C adatom over a second-layer C, which may not be the measured centre, were 2.01 eV too high (62%). On the hollow site, which was tried afterwards, its +1/0 level was 0.43 eV too low (13%), and its 0/−1 level 0.92 eV too high (28%). Against 46 measured levels of main-group defects in bulk crystals, placed in the middle of such stacks' channels, HSE06 gave a value for 43, and was 0.13 eV off on average (7% of the gap). That missed our marks, but beat predicting no change between like cases. Against 24 measured levels of transition metals placed likewise, HSE06 was 0.18 eV off on average (13% of the gap). That passed our check. Against 9 measured levels in insulators, which are less surely assigned, HSE06 gave a value for 7, and was 0.54 eV off on average (8% of the insulator's calculated gap), mostly too low. That missed our marks, but beat predicting no change between like cases. Against 36 measured valence offsets at insulators, HSE06 was 0.73 eV off on average (36% of their size), mostly too low. That missed our marks, but beat predicting no change between like cases. HSE06's isotropic hyperfine couplings were a median of 22% from 9 measured ones. That missed our marks, but beat predicting no change between like cases."], "members": [{"member": "2.0 Å into the amorphous SiO₂ from interface 2, the N face, (000-1), of GaN under SiO₂ (at Si179, which was bonded to three O and one N)", "note": "In HSE06's charge +1 the stack's own anions have bonded to each other (N3–O164), which takes two holes. A level that makes such a bond may be the stack's own, and the search reaches it beside only some defects.", "HSE06": 3.71, "HISS": 3.66, "r²SCAN": 4.42}, {"member": "1.3 Å into the amorphous SiO₂ from interface 2, the N face, (000-1), of GaN under SiO₂ (at Si206, which was bonded to three O and one N)", "note": "In HSE06's charge +1 the stack's own anions have bonded to each other (N6–O246), which takes two holes. A level that makes such a bond may be the stack's own, and the search reaches it beside only some defects.", "HSE06": 2.67, "HISS": 2.5, "r²SCAN": 3.33}], "agreement": {"margin": 0.05, "all methods": {"on_each_member's_sign": {"agree": 2, "disagree": 0}, "on_each_pair's_order": {"agree": 1, "disagree": 0}}, "HISS against HSE06": {"on_each_member's_sign": {"agree": 2, "disagree": 0}, "on_each_pair's_order": {"agree": 1, "disagree": 0}, "mean_difference": -0.11, "mean_absolute_difference_as_percent_of_the_mean_size": 3.4, "mean_absolute_difference_in_changes_between_members_as_percent_of_their_mean_size": 11.5}, "r²SCAN against HSE06": {"on_each_member's_sign": {"agree": 2, "disagree": 0}, "on_each_pair's_order": {"agree": 1, "disagree": 0}, "mean_difference": 0.685, "mean_absolute_difference_as_percent_of_the_mean_size": 21.5, "mean_absolute_difference_in_changes_between_members_as_percent_of_their_mean_size": 4.8}}}]}